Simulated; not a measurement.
{"material": "amorphous SiO₂/largely crystalline HfO₂ with an oxide layer of 75% Ti and 25% Tc", "family": "dipole layers between amorphous silica and largely crystalline hafnia", "design": {"dopant": "Tc", "codopant": "Ti", "share": 75}, "added_cations_1e14_per_cm2": {"Tc": 1.81, "Ti": 5.44}, "method": "Learned potentials made this structure. NEP89 quenched the two films, and PET-MAD relaxed them, and then, with every mass set to 25 u, melted the middle of the stack at 5000 K, held it at 3200 K for 4.5 ps, cooled it to 1400 K in 9 ps and then to 100 K, and relaxed it. r²SCAN at 500 eV (PAW, Γ point, dipole correction) then relaxed it for up to 12 steps, towards 0.12 eV/Å. Atoms tagged 0 stayed where the potentials put them, and those tagged 2 moved as one body. The undoped stacks' and crystalline oxides' values were calculated beforehand in the DFT code, with the same PAW files. A threshold shift is the vacuum step of a blank, which is the same stack with a layer of HfO₂, less this stack's. In trials with Tc alone, no chain of bonds joined the silica to the hafnia in 8 of 11 cells. The shift of such a cell is that of two separate faces with the oxide between them, and not of a bonded gate stack.", "check_against_measurements": "This method missed its check: for six elements, differences between mean shifts were 0.32 V off, where 0.25 was allowed and predicting no change gives 0.44. That supports a large change's direction, and not its size. The other quantities are unchecked. No measured shift was compared for Tc. Measured with Ti alone, in other stacks: about +0.25 V for 1 nm of its oxide (Maeng et al., Applied Physics Letters 96, 082905, 2010).", "limits": "There is no silicon channel, gate metal or fixed charge, and the layer was put at the interface by hand. The potentials have no explicit long-range electrostatics. PET-MAD's energies favour large dipoles more than r²SCAN's do, so it probably exaggerates differences between layers. The slab's free faces can set its gap. The melt's height is fixed by an assumed volume for each oxide, which the added thickness mostly repeats.", "note": "This is one small glass. Its step scatters from glass to glass by 0.6 to 1.2 V, depending on the layer, so only the mean of many is a prediction. A state's shares are as the DFT code divides it among the atoms, and another division would give other shares.", "zero_of_the_shifts": "The blank only adds HfO₂ to HfO₂, which should shift nothing, yet its vacuum step lies 0.26 ± 0.05 V from that of the stack with no layer, for an unknown cause. So the zero of these shifts is unsure by about that much, and those from the blank were mostly more negative than the measured ones.", "threshold_shift_of_all_cells_V": {"mean": -0.349, "standard_error": 0.079, "cells": 114, "mean_from_the_stack_with_no_layer": -0.101}, "r2SCAN": {"vacuum_step_hafnia_less_silica_eV": -2.578, "slab_gap_eV": 0.831, "highest_filled_state_shares": {"O": 0.95, "Si": 0.05, "Hf": 0.0, "Ti": 0.0, "Tc": 0.0}, "lowest_empty_state_shares": {"O": 0.47, "Si": 0.0, "Hf": 0.01, "Ti": 0.05, "Tc": 0.46}, "threshold_shift_V": 1.524, "largest_force_left_eV_per_angstrom": 0.075, "dopants": {"Tc": {"effective_coordination_number": 3.91, "oxygen_bond_angstrom": 1.71, "share_of_its_oxygens_on_Si": 0.0, "share_of_its_oxygens_on_Hf": 0.25}, "Ti": {"effective_coordination_number": 4.31, "oxygen_bond_angstrom": 1.866, "share_of_its_oxygens_on_Si": 0.19, "share_of_its_oxygens_on_Hf": 0.57}}, "Si_O_Si_bridges": 46, "oxygens_on_one_Si": 4, "O_O_bonds": 0}, "structure_from_the_learned_potentials": {"cell_angstrom": [10.5, 10.5, 30.0], "elements": "O Si O O O Si Si Si Si O O Si O O Si O O Si O O O Si O O O O O Si Si Si O O O O O Si O Si O Si O O O Si Si O O O Si Si O O Si O Si O O O O O O Si O O Si O O O O O O Si Hf O O Hf O Hf O Hf O O Hf O Hf O O O O O Hf Hf Hf O O Hf O O O Hf O Hf O Hf O O O O Hf Hf Hf Hf O Hf O O O Hf O O O O O Hf O Hf O O O O Hf O O O O Hf O O O O O Hf O O O O Ti O Ti O O O O Ti Tc O O Ti O O O Ti O O Tc Ti O O O O O", "tags": "000101101000011110101101111000110100010111000001100111101000011001010111222211211122221111112221221122221111221112222112212122111112211121222211111111111111111111111111111", "positions_angstrom": [[9.705, 2.914, 5.359], [5.353, 4.503, 6.77], [2.316, 9.972, 5.883], [7.15, 3.048, 10.381], [0.91, 6.389, 7.699], [9.741, 5.682, 11.695], [5.737, 8.865, 11.053], [0.956, 6.766, 6.1], [2.818, 7.424, 11.385], [6.154, 0.969, 7.965], [7.594, 1.298, 5.797], [10.492, 2.656, 8.509], [0.578, 3.699, 7.413], [7.143, 8.253, 10.526], [4.35, 2.743, 11.155], [1.827, 7.361, 10.106], [2.171, 10.126, 10.266], [9.18, 1.547, 6.135], [5.416, 9.96, 9.958], [6.654, 5.392, 6.39], [2.808, 3.223, 11.586], [2.069, 10.197, 11.867], [1.204, 1.643, 8.887], [0.892, 0.697, 12.282], [10.015, 6.879, 12.829], [5.021, 1.966, 12.451], [8.755, 4.408, 11.969], [7.882, 5.614, 7.396], [3.874, 9.891, 6.42], [2.011, 6.292, 8.885], [0.652, 4.911, 11.625], [6.558, 5.924, 10.231], [5.508, 2.968, 6.252], [2.931, 5.941, 11.984], [10.183, 0.298, 5.786], [0.75, 9.684, 6.349], [4.953, 0.424, 5.717], [7.716, 6.931, 9.745], [9.308, 1.839, 7.734], [2.186, 4.666, 11.219], [10.071, 10.476, 10.152], [5.043, 4.115, 10.79], [0.666, 5.363, 5.277], [6.073, 1.426, 6.399], [3.725, 6.947, 6.582], [9.153, 5.271, 6.551], [5.13, 4.514, 8.391], [2.19, 4.857, 9.591], [8.622, 3.07, 10.992], [10.303, 4.247, 6.092], [4.221, 5.457, 6.125], [9.852, 3.164, 9.904], [0.948, 0.1, 9.278], [9.629, 9.455, 12.523], [6.282, 4.391, 9.657], [3.804, 10.355, 7.984], [8.903, 1.648, 11.854], [2.442, 7.147, 5.646], [4.506, 8.368, 6.345], [0.769, 9.697, 7.982], [0.193, 8.203, 5.883], [0.119, 8.329, 13.173], [6.006, 9.593, 12.488], [7.91, 7.113, 8.046], [4.909, 0.551, 8.934], [1.71, 8.528, 12.309], [7.689, 4.542, 8.617], [4.294, 1.748, 9.851], [3.37, 6.848, 8.179], [4.293, 8.044, 11.264], [9.18, 6.517, 10.405], [9.878, 0.368, 11.714], [0.936, 6.528, 24.285], [0.927, 2.526, 22.717], [0.935, 5.051, 22.901], [4.433, 1.274, 24.297], [1.085, 3.718, 19.275], [2.575, 10.316, 19.175], [2.685, 5.378, 24.717], [0.954, 2.25, 20.635], [8.058, 6.067, 19.007], [3.056, 4.633, 16.78], [6.183, 3.937, 23.191], [6.185, 0.126, 24.723], [0.932, 1.271, 24.296], [7.931, 10.305, 22.902], [9.625, 1.124, 20.815], [2.663, 3.661, 21.135], [2.679, 6.346, 21.037], [10.086, 7.293, 16.772], [6.45, 4.795, 19.174], [6.36, 10.064, 19.409], [7.934, 6.527, 24.287], [4.43, 7.775, 22.709], [0.933, 10.306, 22.895], [9.804, 4.908, 19.466], [2.682, 2.568, 24.671], [7.929, 2.528, 22.711], [2.637, 8.938, 20.902], [9.712, 10.188, 19.341], [6.186, 7.817, 24.664], [7.933, 1.276, 24.295], [4.434, 10.302, 22.908], [2.683, 3.936, 23.195], [9.726, 3.64, 21.098], [6.049, 1.091, 20.674], [6.056, 10.487, 17.37], [4.718, 10.366, 15.048], [6.183, 9.189, 23.193], [9.682, 9.192, 23.181], [4.289, 3.215, 17.392], [4.381, 2.398, 20.528], [7.984, 8.862, 19.159], [4.434, 6.522, 24.292], [2.677, 7.82, 24.662], [9.676, 2.572, 24.673], [7.929, 7.777, 22.702], [0.928, 7.583, 20.567], [0.86, 0.91, 19.042], [9.684, 5.382, 24.715], [4.433, 5.051, 22.902], [9.693, 6.417, 20.882], [9.684, 7.823, 24.652], [4.342, 7.637, 20.539], [4.43, 2.524, 22.712], [2.682, 9.188, 23.187], [6.003, 6.397, 20.415], [8.175, 3.623, 19.152], [3.677, 6.582, 18.813], [6.154, 8.822, 21.048], [7.904, 7.416, 20.559], [9.685, 0.128, 24.713], [6.184, 5.376, 24.715], [9.78, 8.948, 20.994], [3.689, 1.559, 18.503], [7.906, 2.26, 20.583], [2.679, 0.126, 24.716], [6.222, 3.663, 21.011], [7.933, 5.055, 22.9], [0.936, 7.777, 22.698], [6.18, 2.568, 24.666], [9.682, 3.939, 23.196], [1.014, 6.131, 19.142], [0.911, 8.858, 18.882], [0.556, 8.668, 14.69], [8.508, 1.984, 16.365], [6.784, 1.703, 17.188], [4.179, 4.094, 19.315], [1.193, 8.441, 16.524], [2.755, 1.126, 20.803], [8.333, 10.284, 14.734], [8.071, 5.698, 15.572], [7.971, 0.892, 18.9], [4.998, 0.356, 13.298], [9.42, 0.612, 15.711], [9.874, 4.524, 17.344], [5.504, 5.095, 17.365], [3.969, 6.231, 17.068], [2.635, 9.741, 17.047], [0.161, 5.238, 14.829], [0.233, 1.195, 14.862], [2.501, 5.044, 19.716], [2.283, 7.169, 16.379], [3.384, 10.431, 12.676], [9.668, 5.706, 16.091], [4.496, 9.539, 16.625], [5.575, 2.364, 16.074], [4.832, 7.824, 16.428], [9.941, 10.092, 17.052], [6.025, 2.707, 18.517], [4.483, 9.231, 19.048]]}, "structure_after_r2SCAN": {"cell_angstrom": [10.5, 10.5, 30.0], "elements": "O Si O O O Si Si Si Si O O Si O O Si O O Si O O O Si O O O O O Si Si Si O O O O O Si O Si O Si O O O Si Si O O O Si Si O O Si O Si O O O O O O Si O O Si O O O O O O Si Hf O O Hf O Hf O Hf O O Hf O Hf O O O O O Hf Hf Hf O O Hf O O O Hf O Hf O Hf O O O O Hf Hf Hf Hf O Hf O O O Hf O O O O O Hf O Hf O O O O Hf O O O O Hf O O O O O Hf O O O O Ti O Ti O O O O Ti Tc O O Ti O O O Ti O O Tc Ti O O O O O", "tags": "000101101000011110101101111000110100010111000001100111101000011001010111222211211122221111112221221122221111221112222112212122111112211121222211111111111111111111111111111", "positions_angstrom": [[9.705, 2.914, 5.359], [5.353, 4.503, 6.77], [2.316, 9.972, 5.883], [7.14, 3.047, 10.368], [0.91, 6.389, 7.699], [9.734, 5.672, 11.668], [5.728, 8.855, 11.04], [0.956, 6.766, 6.1], [2.806, 7.421, 11.389], [6.154, 0.969, 7.965], [7.594, 1.298, 5.797], [10.492, 2.656, 8.509], [0.578, 3.699, 7.413], [7.137, 8.244, 10.53], [4.346, 2.746, 11.155], [1.818, 7.354, 10.114], [2.137, 10.1, 10.238], [9.18, 1.547, 6.135], [5.412, 9.951, 9.953], [6.654, 5.392, 6.39], [2.81, 3.226, 11.604], [2.039, 10.192, 11.827], [1.204, 1.643, 8.887], [0.873, 0.692, 12.268], [9.991, 6.874, 12.804], [5.021, 1.978, 12.463], [8.746, 4.407, 11.96], [7.882, 5.614, 7.396], [3.874, 9.891, 6.42], [2.011, 6.292, 8.885], [0.648, 4.908, 11.62], [6.559, 5.922, 10.228], [5.508, 2.968, 6.252], [2.91, 5.947, 12.013], [10.183, 0.298, 5.786], [0.75, 9.684, 6.349], [4.953, 0.424, 5.717], [7.714, 6.931, 9.733], [9.308, 1.839, 7.734], [2.185, 4.666, 11.226], [10.045, 10.508, 10.126], [5.037, 4.119, 10.793], [0.666, 5.363, 5.277], [6.073, 1.426, 6.399], [3.725, 6.947, 6.582], [9.153, 5.271, 6.551], [5.13, 4.514, 8.391], [2.206, 4.863, 9.603], [8.613, 3.076, 10.977], [10.303, 4.247, 6.092], [4.221, 5.457, 6.125], [9.851, 3.172, 9.902], [0.928, 0.106, 9.262], [9.587, 9.469, 12.474], [6.277, 4.392, 9.65], [3.804, 10.355, 7.984], [8.887, 1.664, 11.856], [2.442, 7.147, 5.646], [4.506, 8.368, 6.345], [0.769, 9.697, 7.982], [0.193, 8.203, 5.883], [0.066, 8.337, 13.111], [5.988, 9.6, 12.476], [7.91, 7.113, 8.046], [4.909, 0.551, 8.934], [1.681, 8.536, 12.312], [7.689, 4.542, 8.617], [4.292, 1.737, 9.866], [3.37, 6.848, 8.179], [4.28, 8.039, 11.269], [9.18, 6.51, 10.384], [9.857, 0.39, 11.684], [0.553, 6.344, 24.115], [0.544, 2.341, 22.547], [0.552, 4.867, 22.731], [4.051, 1.09, 24.127], [0.695, 3.557, 19.096], [2.22, 10.17, 19.025], [2.302, 5.193, 24.547], [0.575, 2.094, 20.465], [7.656, 5.912, 18.853], [2.664, 4.499, 16.657], [5.8, 3.753, 23.021], [5.803, -0.059, 24.553], [0.549, 1.086, 24.126], [7.549, 10.12, 22.732], [9.245, 0.96, 20.657], [2.27, 3.495, 20.957], [2.295, 6.175, 20.867], [9.704, 7.202, 16.543], [6.05, 4.639, 19.017], [5.987, 9.905, 19.27], [7.551, 6.342, 24.117], [4.047, 7.59, 22.539], [0.551, 10.122, 22.725], [9.413, 4.752, 19.273], [2.299, 2.383, 24.501], [7.546, 2.343, 22.541], [2.25, 8.766, 20.73], [9.329, 10.042, 19.183], [5.803, 7.633, 24.495], [7.55, 1.091, 24.125], [4.052, 10.118, 22.738], [2.301, 3.751, 23.025], [9.335, 3.476, 20.914], [5.666, 0.931, 20.522], [5.701, 10.352, 17.25], [4.48, 10.212, 14.947], [5.8, 9.004, 23.023], [9.3, 9.007, 23.011], [3.899, 3.073, 17.215], [4.001, 2.233, 20.355], [7.611, 8.707, 19.011], [4.051, 6.337, 24.122], [2.294, 7.636, 24.492], [9.293, 2.387, 24.503], [7.546, 7.592, 22.532], [0.55, 7.418, 20.39], [0.495, 0.743, 18.902], [9.302, 5.198, 24.545], [4.05, 4.866, 22.732], [9.316, 6.252, 20.697], [9.301, 7.638, 24.482], [3.969, 7.474, 20.374], [4.047, 2.339, 22.542], [2.299, 9.004, 23.017], [5.62, 6.231, 20.272], [7.784, 3.459, 18.967], [3.329, 6.427, 18.664], [5.78, 8.649, 20.891], [7.52, 7.248, 20.392], [9.302, -0.057, 24.543], [5.801, 5.191, 24.545], [9.426, 8.785, 20.818], [3.313, 1.419, 18.367], [7.53, 2.109, 20.416], [2.296, -0.059, 24.546], [5.844, 3.499, 20.842], [7.55, 4.87, 22.73], [0.553, 7.592, 22.528], [5.798, 2.384, 24.496], [9.299, 3.755, 23.026], [0.638, 5.976, 18.964], [0.548, 8.693, 18.672], [0.408, 8.677, 14.649], [8.147, 1.902, 16.244], [6.409, 1.571, 17.068], [3.798, 3.939, 19.154], [0.869, 8.343, 16.481], [2.383, 0.963, 20.656], [8.014, 10.239, 14.559], [7.918, 5.56, 15.102], [7.595, 0.74, 18.758], [4.966, 0.351, 13.26], [9.07, 0.556, 15.573], [9.448, 4.448, 17.154], [5.124, 4.915, 17.204], [3.602, 6.096, 16.908], [2.324, 9.633, 16.917], [0.092, 5.118, 14.751], [-0.126, 1.171, 14.737], [2.12, 4.883, 19.538], [1.926, 7.04, 16.32], [3.386, 10.448, 12.563], [9.421, 5.598, 15.845], [4.173, 9.384, 16.479], [5.216, 2.203, 15.92], [4.506, 7.656, 16.29], [9.569, 10.013, 16.9], [5.614, 2.544, 18.38], [4.12, 9.074, 18.908]]}, "run_times": ["melt and quench of 2 cells with the learned potential PET-MAD, 64 runs (171 atoms): 2,274 to 5,690 s each on 4 vCPUs (AMD EPYC, Intel Xeon).", "r²SCAN relaxation, 128 runs (171 atoms): 137 to 883 s each on 16 vCPUs (AMD EPYC, Intel Xeon).", "HSE06 single point, 3 runs (171 atoms): 1,009 to 1,162 s each on 16 vCPUs (AMD EPYC)."]}